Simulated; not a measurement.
{"formula": "Nb2RhAu", "space_group": "P4/mmm", "property": "electric field gradients and quadrupole couplings", "method": {"name": "r²SCAN", "program": "dft", "known_error": "These runs use's own PAW data, which differ from the ground state's."}, "notes": ["The gradients are for atoms at rest. Vzz is the tensor's principal value of largest size. A coupling is the size of eQVzz/h, for the isotope's tabulated quadrupole moment Q (Stone, IAEA, INDC(NDS)-0833, 2021).", "Spin–orbit coupling is left out, which can move the gradients at and beside Au. In our tests it moved some heavy elements' by next to nothing, and Bi's in Bi₂Se₃ by over half."], "caution": "Some of these results are doubtful; see the notes after them.", "values": {"sites": {"Nb": {"Vzz_1e21_V_per_m2": -0.34, "asymmetry": 0.0, "isotope": "93Nb", "quadrupole_coupling_size_MHz": 2.63, "highest_NQR_line_MHz": 0.439}, "Rh": {"Vzz_1e21_V_per_m2": 1.74, "asymmetry": 0.0}, "Au": {"Vzz_1e21_V_per_m2": -23.1, "asymmetry": 0.0, "Vzz_axis": "along c", "isotope": "197Au", "quadrupole_coupling_size_MHz": 306, "highest_NQR_line_MHz": 153}}}, "structure": {"cell": {"a": 2.831, "c": 8.22}, "sites": [["Nb", "2g", 0, 0, 0.2332], ["Rh", "1c", 0.5, 0.5, 0], ["Au", "1d", 0.5, 0.5, 0.5]], "relaxed_in": "r²SCAN", "starting_structure": "a calculated one from the Alexandria database"}, "ground_state": {"method": "r²SCAN", "program": "dft", "energy_above_hull_meV_per_atom": 14, "magnetic_order": "none"}, "notes_on_the_results": {"notes": ["By Löwdin's projections in the DFT code, Au's d orbitals hold 9.55 electrons, and dxy + dx²−y² − (dxz + dyz)/2 − dz² is +0.05, with z along the axis of Vzz. These counts move charge from anions to cations, so they compare only between sites with like neighbours, and to about 0.03 electron. A positive imbalance makes Vzz more positive, but uneven p orbitals, which aren't counted, often outweigh it.", "The gradient at Au is less sure than the known error says. Those of linear gold(I) were 11 to 38% too small, and those of square-planar gold(III) up to 1.9 mm/s off, most of all where the measured one is near zero.", "At Nb and Rh, a coarser mesh of k-points may change the gradient by up to a quarter, or by 0.04 × 10²¹ V/m² where it is small."]}, "run_times": {"this_property": ["r²SCAN single point with electric field gradients (4 atoms, 15,138 k-points): 2.4 min on 4 vCPUs (Intel Xeon).", "r²SCAN single point with electric field gradients on a coarser k-mesh as a check (4 atoms, 5,600 k-points): 50 s on 4 vCPUs (Intel Xeon).", "r²SCAN single point (4 atoms, 3,240 k-points): 21 s on 4 vCPUs (AMD EPYC).", "Together these used 14 vCPU-minutes."]}}